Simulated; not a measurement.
{"formula": "Ba2SmReO6", "space_group": "Fm-3m", "property": "surface energy and work function", "of": {"face": "(1 1 0)", "termination": "2 O, with Ba2SmReO2 at 1.39 Å beneath it as cut"}, "method": {"name": "r²SCAN on a slab", "program": "our DFT code", "known_error": "In our r²SCAN tests on four faces of Fe and Ni, work functions were 0.25 to 1.0 eV too low, and Fe's mean surface energy matched measurement; other magnets' are untested."}, "notes": ["The slab was started in the crystal's magnetic order, and no other was tried at the face.", "The surface stress is rough: in our test on one face of a metal, it went from 0.8 to 1.9 N/m with the mesh and the thickness.", "The moments are sizes, for each element's outermost atoms, however deep those lie. Each is within a sphere whose radius is about 0.4 of its atom's shortest bond, so a change in that bond at the face changes the value by that alone.", "The cut breaks 23.6 Ba–O (3.00 Å) and 7.9 Sm–O (2.28 Å) bonds per nm², for the two new faces together.", "The slab is bare and stoichiometric. A learned potential (PET-OMat) chose its cut and starting positions, from which r²SCAN relaxed it. A reconstruction may have been missed, and no other thickness was tried.", "The values leave out spin–orbit coupling.", "The remaining notes are on the crystal's structure and ground state.", "Sm is calculated as trivalent, with its 4f electrons held in the core, so their moment and levels are left out. Its PAW file is pslibrary's, regenerated with an added f projector that was set by agreement with VASP.", "Without a U, r²SCAN can turn an insulating oxide or halide with moments into a metal.", "The ground state's values with spin–orbit coupling are our DFT code's without it, plus the changes that VASP finds in r²SCAN, since our DFT code can't add it with our PAW files that hold 4f electrons in the core.", "The magnetic orders were compared without spin–orbit coupling, which is strong on Re, and can change which is lowest.", "r²SCAN can give a metal moments that are too large, or that the real one lacks, and can choose the wrong order."], "caution": "Some of these results are doubtful; see the notes after them.", "values": {"surface_energy_J_per_m2": 1.16, "work_function_eV": null, "tensile_surface_stress_averaged_over_directions_N_per_m": -0.1, "outer_atoms_move_out_from_slab_middle_A": {"O": -0.29}, "moment_within_spheres_of_topmost_atoms_μB": {"Re": 0.37}, "their_moment_within_spheres_in_the_crystal_μB": {"Re": 0.85}}, "structure": {"cell": {"a": 8.483}, "sites": [["Ba", "8c", 0.25, 0.25, 0.25], ["Sm", "4a", 0, 0, 0], ["Re", "4b", 0.5, 0.5, 0.5], ["O", "24e", 0.269, 0, 0]], "relaxed_in": "r²SCAN", "starting_structure": "a calculated one from the Materials Project", "slab": {"atoms": 80, "thickness_A": 12.0, "surface_cell": {"a": 10.39, "b": 10.39, "gamma": 70.5}}}, "ground_state": {"method": "r²SCAN", "program": "our DFT code", "energy_above_hull_meV_per_atom": 0, "magnetic_order_without_4f_moments": "antiferromagnetic"}, "notes_on_the_results": {"notes": ["The crystal has next to no gap, but the slab has one of 0.45 eV, and its Fermi level is taken at the middle of that. So its levels are unreliable, and aren't given as values.", "By its gap, even the slab's middle seems to have lost the crystal's carriers. So the surface energy and stress may depend on the slab's thickness, and needn't be a thick crystal's.", "The remaining notes are on the crystal's structure and ground state.", "The Re ions lie on a symmetry axis and, by a rough count from the net moment, may have their d level partly filled. Uniform strains that split it led to no clearly lower state, but no run started from a Jahn–Teller distortion that alternates from ion to ion. So r²SCAN could have missed a gap that needs such a distortion, or an order of the orbitals or charges."]}, "run_times": {"this_property": ["The learned potential PET-OMat, first guess at the structure, which DFT may not use (20 atoms): 12 s on 4 vCPUs (AMD EPYC).", "The learned potential PET-OMat, screening and relaxations of candidate slabs, 4 runs: from 81 s (at most 96 atoms, 1 face) to 5.0 min (at most 96 atoms, 5 faces) on 16 vCPUs (AMD EPYC), summing to 12 min.", "Our DFT code, r²SCAN relaxation in a fixed cell, 4 runs (spin-polarised, cell with vacuum): from 3.2 min (40 atoms, 49 k-points, 8 steps) to 19 min (80 atoms, 28 k-points, 8 steps) on 16 vCPUs (AMD EPYC), summing to 33 min.", "Our DFT code, r²SCAN single point, 8 runs (spin-polarised): from 50 s (20 atoms, 700 k-points) to 19 min (80 atoms, 60 k-points, cell with vacuum) on 16 vCPUs (AMD EPYC), summing to 43 min.", "Our DFT code, r²SCAN single point with band energies (80 atoms, 36 k-points, bands at 14 k-points, spin-polarised, cell with vacuum): 8.2 min on 16 vCPUs (AMD EPYC).", "Together these used 26 vCPU-hours.", "These runs were for 4 cuts of its faces together."]}}